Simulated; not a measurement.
{"formula": "Pd6AlBi", "space_group": "P4/mmm", "property": "optical response and colour of a metal", "method": {"name": "r²SCAN", "program": "dft", "known_error": "In our tests on 21 metals, its reflectance near 633 nm missed the measured one by 4 percentage points in the median, but by 19 to 28 in copper, TiN and AuAl₂, and in an earlier test by 38 in VN."}, "notes": ["The spectrum is that of independent particles, without local fields or spin–orbit coupling. The free electrons' damping isn't calculated, but taken as 0.1 eV. The transitions between bands are smeared by 0.1 eV, and their lifetimes, which would smooth peaks and dips, are left out.", "A reflectance is a flat surface's at normal incidence, and the colour is that of its mirror reflection in daylight. They and ε are means over polarisations. The film is free-standing and has that mean ε, and the sunlight is AM1.5G. The sphere is far smaller than the wavelength, and a value for a range is a mean over photon energy.", "The lowest plasmon is taken as the first energy at which ε₁ rises through zero with an ε₂ under 2, or under 5 if that zero is sharp."], "values": {"unscreened_plasma_energy_of_free_electrons_eV": 2.58, "least_unscreened_plasma_energy_over_polarisations_eV": 2.53, "polarisation_of_plasmon_and_onset": "none, as they are those of the mean ε", "lowest_plasmon_eV": null, "interband_onset_eV": null, "reflectance_percent": {"450 nm": 65, "550 nm": 66, "633 nm": 63, "650 nm": 62}, "permittivity_at_633_nm": {"ε1": 0.99, "ε2": 38}, "interband_ε2": {"0.5 eV": 42, "0.75 eV": 42, "1 eV": 43, "1.25 eV": 51, "1.5 eV": 42, "2 eV": 38, "3 eV": 13, "5 eV": 5.6}, "colour_CIELAB": {"L*": 85, "a*": -1, "b*": 1, "C*": 2}, "sunlight_absorbed_by_an_opaque_piece_percent": 37, "daylight_through_a_10_nm_film_percent": 13, "width_of_hyperbolic_range_eV": 0.0, "absorption_of_a_small_sphere_in_water_um2_per_um3": {"400 to 700 nm": 11, "700 to 1350 nm": 3.0}, "mean_interband_ε2_from_800_to_2500_nm": 44}, "structure": {"cell": {"a": 3.996, "c": 7.933}, "sites": [["Pd", "1a", 0, 0, 0], ["Pd", "1b", 0, 0, 0.5], ["Pd", "4i", 0, 0.5, 0.2327], ["Al", "1c", 0.5, 0.5, 0], ["Bi", "1d", 0.5, 0.5, 0.5]], "relaxed_in": "r²SCAN", "starting_structure": "a calculated one from the Alexandria database"}, "ground_state": {"method": "r²SCAN", "program": "dft", "energy_above_hull_meV_per_atom": 4, "magnetic_order": "none"}, "notes_on_the_results": {"notes": ["The free electrons' plasma energy is 2.58 eV (2.6 across c and 2.5 along c). The mean ε₁ first rises through zero at 0.31 eV, but with an ε₂ of 63 that is too damped to count as a plasmon. The mean ε has no plasmon up to 24 eV.", "Up to 8 eV, the mean ε₂ of the transitions between bands has a local peak of 51 at 1.2 eV. It is already over 1 at 0.3 eV, the lowest energy that is looked at, so no onset is given.", "At 633 nm, by axis, ε is −2.5 + 37i across c and 8.0 + 39i along c. Depending on the polarisation, it reflects 64% across c and 61% along c, a contrast of 3 points.", "The absorption of a small sphere of it in water has no strong, clear peak between 0.5 and 5 eV, but rises to 81 μm² per μm³ by 5 eV. The sphere's plasmon needs ε₁ near −3.5 and a small ε₂.", "From 1.86 eV to 2.06 eV, ε₁ is negative for one polarisation and positive for another, and that is the widest of several such stretches. But to count as hyperbolic it has to be larger in size than ε₂ in both, and no such range is 0.05 eV wide. Within that stretch it comes nearest at 2.00 eV, where ε is −4.4 + 37i across c and 5.1 + 41i along c."]}, "run_times": {"this_property": ["r²SCAN single point with independent-particle optics (8 atoms, 486 k-points, 69 empty bands): 11 min on 4 vCPUs (AMD EPYC)."]}}